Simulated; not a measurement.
{"formula": "Sc4TcTl3", "space_group": "P4/mmm", "property": "relaxed structure and formation energy", "method": {"name": "r²SCAN", "program": "our DFT code", "known_error": "On alloys and other crystals with few anions or none in our tests, it missed measured formation enthalpies by 0.05 eV per atom and volumes by 1.5% on average. Its competing phases and elements may have used any of our builds. Put on one zero, their energies agreed within 0.13 meV per atom in nine of ten, but about one magnetic run in fifty ended in another state."}, "notes": ["A learned potential took the relaxation's first steps, and DFT finished it. No distortion of lower symmetry was looked for, except any that an order of spins or orbitals brings, so the crystal may be unstable against one.", "The values with spin–orbit coupling rest on a further run, with no atom moved and the spins started along c. All the others leave it out. In our tests on six compounds, our DFT code and VASP differed by 0.01 eV per atom on average in the coupling's effect on the formation energy.", "The hull is built from a list of measured and predicted phases of these elements, in the same method. Most of those were relaxed by a learned potential and then loosely by DFT, which in a few left the potential's cell as it was.", "In our tests the cohesive energies of 22 transition metals missed by 0.4 eV per atom on average, and a compound carries its elements' errors in proportion.", "Without spin–orbit coupling, which lowers free atoms of Tl, Pb, Bi and Po, the cohesive energy is too high.", "The density takes Tc's mass number as 98.", "The states at the Fermi level are averaged over about 0.1 eV.", "A label such as Sc1 counts that element's sites, in the structure's order.", "The formation energy is relative to hcp Sc (ferromagnetic in r²SCAN, unlike the real metal; the moments lower that metal by about 40 meV per Sc atom), hcp Tc and hcp Tl.", "Our list of phases has no other structure of this formula, so none was compared.", "Technetium has no stable isotope, so this crystal is radioactive."], "caution": "Some of these results are doubtful; see the notes after them.", "values": {"formation_energy_eV_per_atom": -0.365, "energy_above_hull_meV_per_atom": 0, "cohesive_energy_eV_per_atom": 3.94, "band_gap_eV": 0.0, "states_at_fermi_level_per_eV_per_atom": 0.6, "unenhanced_sommerfeld_coefficient_mJ_per_K2_per_mol_of_atoms": 1.42, "density_g_per_cm3": 8.64, "volume_Å3_per_atom": 21.41, "magnetic_order": "antiferromagnetic", "kind_of_order_is_decided_in_this_method": false, "net_moment_μB_per_formula_unit": 0.0, "formation_energy_with_spin_orbit_eV_per_atom": -0.405, "band_gap_with_spin_orbit_eV": 0.0, "states_at_fermi_level_with_spin_orbit_per_eV_per_atom": 0.61, "dimensions_of_bonding": 3, "is_polar": false, "nearest_neighbours_Å": {"Sc–Tc": 2.81, "Sc–Tl": 3.09}, "neighbours": {"Sc1": "4 Tc at 2.81 Å, 5 Sc (1 at 2.92 and 4 at 3.39 Å) and 4 Tl at 3.09 Å", "Sc2": "8 Tl (4 at 3.13 and 4 at 3.14 Å) and 4 Sc at 3.39 Å [cuboctahedron]", "Tc": "8 Sc at 2.81 Å, 4 Tc at 3.39 Å and 2 Tl at 3.41 Å", "Tl1": "8 Sc at 3.14 Å and 4 Tl at 3.39 Å [cuboctahedron]", "Tl2": "8 Sc (4 at 3.09 and 4 at 3.13 Å), 4 Tl at 3.39 Å and 1 Tc at 3.41 Å"}, "lowest_mixture_of_other_formulas": [{"formula": "ScTl", "space_group": "P4/mmm", "share_of_atoms": 0.5, "formation_energy_eV_per_atom": -0.354, "structure_is_by_analogy": true}, {"formula": "Sc3Tl2", "space_group": "I4/mcm", "share_of_atoms": 0.312, "formation_energy_eV_per_atom": -0.383, "structure_is_by_analogy": true}, {"formula": "ScTc2", "space_group": "P6_3/mmc", "share_of_atoms": 0.188, "formation_energy_eV_per_atom": -0.324, "structure_is_from": "the Materials Project"}], "energy_above_that_mixture_meV_per_atom": -8}, "structure": {"cell": {"a": 3.392, "c": 14.887}, "sites": [["Sc", "2g", 0, 0, 0.0982], ["Sc", "2g", 0, 0, 0.3636], ["Tc", "1c", 0.5, 0.5, 0], ["Tl", "1d", 0.5, 0.5, 0.5], ["Tl", "2h", 0.5, 0.5, 0.2288]], "relaxed_in": "r²SCAN", "before_relaxation": {"source": "a calculated one from the Alexandria database", "space_group": "P4/mmm", "cell": {"a": 3.407, "c": 14.972}, "sites": [["Sc", "2g", 0, 0, 0.0982], ["Sc", "2g", 0, 0, 0.3641], ["Tc", "1c", 0.5, 0.5, 0], ["Tl", "1d", 0.5, 0.5, 0.5], ["Tl", "2h", 0.5, 0.5, 0.2306]]}}, "notes_on_the_results": {"notes": ["The magnetic order is undecided, since the lowest states are too close to rank with confidence. DFT often gives a metal weak moments that the real one lacks, so this one's may not be real."]}, "run_times": {"relaxation_and_ground_state": ["The learned potential PET-MAD, first guess at the structure, which DFT may not use (8 atoms): 16 s on 4 vCPUs (AMD EPYC).", "Our DFT code, r²SCAN single point, 13 runs: from 10 s (8 atoms, 50 k-points, spin-polarised) to 89 s (8 atoms, 512 k-points, spin-polarised) on 4 vCPUs (Intel Xeon), summing to 9.0 min.", "Our DFT code, r²SCAN single point, 5 runs (spin-polarised, light settings): from 11 s (16 atoms, 128 k-points) to 91 s (32 atoms, 108 k-points) on 16 vCPUs (Intel Xeon), summing to 2.6 min.", "Our DFT code, r²SCAN relaxation (8 atoms, 256 k-points, spin-polarised, 4 steps): 13 s on 16 vCPUs (Intel Xeon).", "Our DFT code, r²SCAN single point with band energies (8 atoms, 512 k-points, bands at 141 k-points, spin-polarised): 41 s on 16 vCPUs (Intel Xeon).", "Our DFT code, r²SCAN single point with density of states (8 atoms, 98 k-points, 784-point k-mesh for the density of states, spin-polarised): 10 s on 16 vCPUs (Intel Xeon).", "Our DFT code, r²SCAN+SOC single point with density of states (8 atoms, 98 k-points, 784-point k-mesh for the density of states): 50 s on 16 vCPUs (Intel Xeon).", "Together these used 1.8 vCPU-hours."]}}